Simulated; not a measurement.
{"formula": "SrCoGe", "space_group": "P4/nmm", "property": "magnetic moments under pressure", "method": {"name": "r²SCAN+rVV10, from cells of slightly less and more volume with the shape and atoms relaxed, at 0 K", "program": "dft", "known_error": "In our tests of r²SCAN on three strongly magnetic metals, the net moment's fall with pressure was within 12% of the measured one in two of them, but three times too small in YFe₂, and in 29 crystals whose d ln m/d ln V was 1 or more, another meta-GGA found no magnetic order in half, and typically differed by a factor of two in the rest."}, "notes": ["Its molecules, chains or layers are only weakly bound to one another, so the modulus, and any slope per GPa, is rough.", "The remaining notes are on the crystal's structure and ground state.", "r²SCAN puts the magnetic metals Cr, Fe and Co too low in energy beside many of their compounds, so one that has been made can seem unstable, most of all where that element is among its competing phases.", "r²SCAN+rVV10 can give a metal moments that are too large, or that the real one lacks, and can choose the wrong order."], "caution": "The crystal's structure or ground state is in some doubt; see the notes after the results.", "structure": {"origin_choice": 2, "cell": {"a": 4.046, "c": 8.784}, "sites": [["Sr", "2c", 0.25, 0.25, 0.3], ["Co", "2a", 0.75, 0.25, 0], ["Ge", "2c", 0.25, 0.25, 0.86]], "relaxed_in": "r²SCAN+rVV10", "starting_structure": "a calculated one from the Alexandria database"}, "values": {"log_moment_slope_with_log_volume": 0.7, "hydrostatic_bulk_modulus_GPa": 25.3}, "ground_state": {"method": "r²SCAN+rVV10", "program": "dft", "energy_above_hull_meV_per_atom": 136, "magnetic_order": "antiferromagnetic"}, "notes_on_the_results": {"notes": ["With 2% less and more volume (steps of 0.02 in ln V), and the shape and atoms relaxed, in the same magnetic order, the pressure changes by +0.52 and −0.49 GPa, which is a bulk modulus of 25.3 GPa. Each 1% of volume changes a by 0.13% and c by 0.75%.", "The integral of the spin density's size, which is 0.60 μB per atom, changes by −1.44% when squeezed and by +1.35% when stretched, so d ln m/d ln V is 0.70.", "The remaining notes are on the crystal's structure and ground state.", "An estimate puts this formula's other structure higher. It rests on a stored DFT result in the DFT code's r²SCAN+rVV10.", "In its magnetic order, a distortion strains the crystal by up to 0.8%, which is averaged out in the structure that is given."]}, "run_times": {"this_property": ["r²SCAN+rVV10 relaxation in a fixed cell, 6 runs (12 atoms, 288 k-points, spin-polarised): from 28 s to 52 s (both of those: 2 steps) on 16 vCPUs (AMD EPYC), summing to 3.8 min."]}}